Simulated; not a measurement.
{"material": "amorphous Sc₀.₇Y₀.₃O₁.₅ on GaN", "family": "amorphous insulators on GaN and silicon carbide", "design": {"channel": "GaN", "host": "Sc", "guest": "Y", "share": 0.3, "nitrogen": 0}, "what": "one cell of amorphous Sc₀.₇Y₀.₃O₁.₅", "formula": "Sc28Y12O60", "method": "Quenched from the melt with the learned potential PET-MAD, which also gave the vibrations, and relaxed with its cell in r²SCAN (our DFT code). The gap with vibrations is from one snapshot, so its difference from the gap at rest is noisy. A gap is at Γ. It passes over one filled level for every 20 anions, and up to as many empty ones that are spread over fewer than ten atoms. The optical permittivity is from r²SCAN in VASP.", "check_against_measurements": {"summary": "Barriers for holes were compared with 18 photoemission values from three groups, mostly of simple oxides on GaN. A change of insulator within one group's values was 0.63 eV off, against 1.03 eV for predicting no change, but among the metal oxides alone it was hardly better than predicting no change. Barriers for electrons failed the same check (1.6 eV off, no better than no change), and oxynitrides, the interface's own dipole and the other properties are unchecked.", "properties": {"barrier for holes": {"bar": "missed, with an error in a change of 0.63 eV, where 0.5 was allowed and predicting no change gives 1.03", "least_change_taken_as_resolved": "0.65 eV"}}, "failed": {"barrier for electrons": "an error in a change of 1.63 eV, against a bar of 0.50 and 1.60 for predicting no change"}}, "known_limit": "Against 12 measured cases on GaN and SiC, ten of this method's conduction edges were within about 0.8 eV, as often high as low. MgO's was about 3 eV too low, and that of an oxide of Al and Ti 1.5 eV too high. So a change in the barrier for electrons between insulators was no better than predicting none.", "caveats": ["By our own rule, a cell is partly crystallised if its cations' strongest Bragg peak is over half a perfect crystal's. Glassy ones have 0.15 to 0.4 of it, and some lie between.", "The hybrid's gaps of these glasses can miss those of real films by about 2 eV either way. Silica's is 9.9 eV against a measured 8.9 (Afanas'ev and Stesmans, 2000), and MgO's barriers on GaN are 2.3 eV for holes and 0.1 for electrons, against a measured 1.2 and 2.8 (Supardan and colleagues, 2019)."], "quench_ps": 13.8, "partly_crystallised": false, "gap_ev": {"r2scan": 4.296, "hse06": 5.319, "dielectric_dependent_pbe0": 6.212, "dielectric_dependent_pbe0_with_vibrations": 5.856}, "cations": {"Sc": {"anions_around": 5.321, "median_bond_angstrom": 2.078}, "Y": {"anions_around": 6.167, "median_bond_angstrom": 2.293}}, "largest_force_left_ev_angstrom": 0.054, "structure_from_learned_potential": {"lattice_angstrom": [[11.293, 0.0, 0.0], [0.0, 11.293, 0.0], [0.0, 0.0, 11.293]], "sites_fractional": [["O", 0.2721, 0.9179, 0.0837], ["Sc", 0.4239, 0.328, 0.4243], ["Sc", 0.4107, 0.9818, 0.9676], ["O", 0.7668, 0.5322, 0.4574], ["Sc", 0.3854, 0.8487, 0.2199], ["O", 0.9037, 0.1473, 0.8723], ["Y", 0.6587, 0.5128, 0.8658], ["Sc", 0.539, 0.6151, 0.0904], ["O", 0.2636, 0.8921, 0.8437], ["Y", 0.9405, 0.016, 0.546], ["Sc", 0.1577, 0.8297, 0.4186], ["O", 0.7566, 0.331, 0.5863], ["O", 0.7827, 0.6692, 0.872], ["O", 0.2712, 0.3594, 0.0426], ["O", 0.2945, 0.6054, 0.8352], ["Sc", 0.1521, 0.0012, 0.1915], ["O", 0.2374, 0.9241, 0.5632], ["O", 0.1839, 0.1549, 0.8209], ["Sc", 0.1418, 0.861, 0.9701], ["O", 0.456, 0.7776, 0.3734], ["O", 0.956, 0.8276, 0.9335], ["Sc", 0.3909, 0.7544, 0.8209], ["O", 0.3901, 0.6771, 0.1655], ["O", 0.8471, 0.2483, 0.3953], ["O", 0.0737, 0.8364, 0.2508], ["O", 0.5338, 0.0267, 0.5976], ["O", 0.9271, 0.6322, 0.6728], ["O", 0.2163, 0.4671, 0.5789], ["O", 0.0263, 0.042, 0.3507], ["Sc", 0.8914, 0.9943, 0.9731], ["Y", 0.1943, 0.1288, 0.4227], ["Y", 0.3747, 0.5283, 0.6686], ["O", 0.1001, 0.3761, 0.8517], ["O", 0.9272, 0.6306, 0.1829], ["O", 0.0919, 0.1223, 0.5945], ["O", 0.0079, 0.9218, 0.7137], ["Y", 0.6308, 0.3436, 0.1761], ["O", 0.7059, 0.6953, 0.098], ["Sc", 0.8802, 0.6878, 0.0219], ["Y", 0.68, 0.0009, 0.1665], ["O", 0.501, 0.9391, 0.1214], ["O", 0.9759, 0.362, 0.6465], ["O", 0.1176, 0.4904, 0.1756], ["Sc", 0.3085, 0.2627, 0.9051], ["Sc", 0.9507, 0.4498, 0.122], ["O", 0.8089, 0.3976, 0.8317], ["Y", 0.6838, 0.1725, 0.4678], ["Sc", 0.4172, 0.6012, 0.3341], ["Sc", 0.7988, 0.2425, 0.7395], ["O", 0.3222, 0.2185, 0.5342], ["Sc", 0.8974, 0.3891, 0.4854], ["Y", 0.4245, 0.875, 0.5343], ["O", 0.5769, 0.5434, 0.2559], ["Sc", 0.1045, 0.6655, 0.2091], ["O", 0.414, 0.7287, 0.653], ["O", 0.5682, 0.505, 0.7052], ["Sc", 0.6312, 0.4565, 0.5526], ["Y", 0.4631, 0.1986, 0.6887], ["O", 0.7851, 0.0873, 0.625], ["O", 0.5712, 0.4512, 0.0249], ["O", 0.2711, 0.944, 0.3316], ["O", 0.5134, 0.9026, 0.8423], ["Sc", 0.8973, 0.7822, 0.7619], ["Sc", 0.1648, 0.484, 0.4164], ["O", 0.225, 0.1561, 0.2274], ["O", 0.0708, 0.0321, 0.0216], ["Sc", 0.8947, 0.6633, 0.4932], ["O", 0.4648, 0.5035, 0.4821], ["Sc", 0.1639, 0.9965, 0.7132], ["Sc", 0.6526, 0.0089, 0.7307], ["Y", 0.1599, 0.3003, 0.6646], ["Sc", 0.0486, 0.2092, 0.9386], ["Sc", 0.1988, 0.3286, 0.2047], ["Sc", 0.7529, 0.6021, 0.2682], ["O", 0.5489, 0.2503, 0.3258], ["O", 0.7718, 0.0146, 0.3583], ["O", 0.9971, 0.5412, 0.4275], ["O", 0.3479, 0.3441, 0.7574], ["Sc", 0.9018, 0.885, 0.3108], ["O", 0.1112, 0.3132, 0.3824], ["O", 0.7981, 0.4323, 0.204], ["Sc", 0.9528, 0.4788, 0.7821], ["O", 0.9833, 0.8313, 0.4782], ["O", 0.4256, 0.1389, 0.9048], ["O", 0.6381, 0.1807, 0.7766], ["O", 0.7196, 0.9546, 0.9757], ["Sc", 0.6578, 0.8041, 0.905], ["O", 0.9716, 0.5388, 0.9644], ["O", 0.8028, 0.7463, 0.3567], ["O", 0.5442, 0.2955, 0.5526], ["O", 0.7313, 0.1794, 0.1473], ["Y", 0.1846, 0.5219, 0.9687], ["O", 0.8768, 0.9716, 0.1521], ["O", 0.3168, 0.4285, 0.3124], ["Y", 0.9055, 0.1661, 0.24], ["O", 0.1432, 0.7019, 0.0416], ["O", 0.0141, 0.2779, 0.1083], ["O", 0.2156, 0.6658, 0.3659], ["O", 0.5302, 0.677, 0.9166], ["O", 0.742, 0.8572, 0.7432]]}, "structure_after_r2scan": {"lattice_angstrom": [[11.398, -0.066, -0.006], [-0.066, 11.185, 0.302], [-0.006, 0.302, 11.301]], "sites_fractional": [["O", 0.2701, 0.9224, 0.0827], ["Sc", 0.4232, 0.3312, 0.4359], ["Sc", 0.4094, 0.983, 0.9656], ["O", 0.7695, 0.5303, 0.4577], ["Sc", 0.3823, 0.8477, 0.2165], ["O", 0.9004, 0.149, 0.8742], ["Y", 0.658, 0.5115, 0.8651], ["Sc", 0.5424, 0.6121, 0.0894], ["O", 0.2656, 0.8965, 0.8423], ["Y", 0.9334, 0.0298, 0.5343], ["Sc", 0.1528, 0.8291, 0.4173], ["O", 0.753, 0.326, 0.583], ["O", 0.7833, 0.6655, 0.8725], ["O", 0.2733, 0.3683, 0.0395], ["O", 0.2937, 0.6092, 0.8306], ["Sc", 0.1522, 0.0086, 0.1893], ["O", 0.2312, 0.9303, 0.5565], ["O", 0.1787, 0.1564, 0.8163], ["Sc", 0.1428, 0.868, 0.9692], ["O", 0.4595, 0.7789, 0.3695], ["O", 0.9557, 0.8284, 0.9327], ["Sc", 0.3919, 0.7596, 0.8161], ["O", 0.3982, 0.6786, 0.1622], ["O", 0.8657, 0.2218, 0.4216], ["O", 0.0715, 0.8382, 0.2481], ["O", 0.5349, 0.0298, 0.5854], ["O", 0.9272, 0.6336, 0.6747], ["O", 0.2239, 0.4706, 0.5712], ["O", 0.0327, 0.0427, 0.3438], ["Sc", 0.89, 0.9919, 0.9762], ["Y", 0.1975, 0.1255, 0.423], ["Y", 0.3762, 0.5353, 0.6667], ["O", 0.104, 0.3773, 0.8497], ["O", 0.9264, 0.6225, 0.181], ["O", 0.0893, 0.1274, 0.5882], ["O", 0.0055, 0.9238, 0.7077], ["Y", 0.6296, 0.342, 0.1859], ["O", 0.7079, 0.6915, 0.0937], ["Sc", 0.8806, 0.6816, 0.0177], ["Y", 0.6794, 0.9918, 0.1707], ["O", 0.5, 0.9425, 0.1201], ["O", 0.9746, 0.3635, 0.646], ["O", 0.1189, 0.4897, 0.1817], ["Sc", 0.2979, 0.27, 0.9022], ["Sc", 0.955, 0.444, 0.1294], ["O", 0.8028, 0.3958, 0.8239], ["Y", 0.6764, 0.1701, 0.4776], ["Sc", 0.4247, 0.6013, 0.3319], ["Sc", 0.7914, 0.2364, 0.7428], ["O", 0.3215, 0.2131, 0.5408], ["Sc", 0.8947, 0.383, 0.4861], ["Y", 0.4183, 0.8847, 0.5177], ["O", 0.5829, 0.5393, 0.2579], ["Sc", 0.1008, 0.6673, 0.2081], ["O", 0.4122, 0.7401, 0.6478], ["O", 0.5686, 0.5113, 0.7044], ["Sc", 0.6306, 0.4577, 0.5564], ["Y", 0.4553, 0.1922, 0.6976], ["O", 0.7833, 0.0845, 0.6309], ["O", 0.5771, 0.4488, 0.0297], ["O", 0.2735, 0.9409, 0.3309], ["O", 0.5148, 0.9077, 0.8432], ["Sc", 0.8967, 0.7845, 0.76], ["Sc", 0.1665, 0.4863, 0.4101], ["O", 0.2323, 0.1595, 0.2262], ["O", 0.0708, 0.0332, 0.0191], ["Sc", 0.897, 0.6599, 0.4934], ["O", 0.4688, 0.5066, 0.4847], ["Sc", 0.1594, 0.9992, 0.7058], ["Sc", 0.6462, 0.0017, 0.7243], ["Y", 0.1587, 0.3017, 0.6591], ["Sc", 0.0456, 0.2089, 0.9379], ["Sc", 0.213, 0.3345, 0.207], ["Sc", 0.7587, 0.5957, 0.2698], ["O", 0.5465, 0.2538, 0.3403], ["O", 0.778, 0.0095, 0.3646], ["O", 0.9991, 0.5405, 0.4273], ["O", 0.3479, 0.3466, 0.7526], ["Sc", 0.9044, 0.8868, 0.3117], ["O", 0.1243, 0.3132, 0.3814], ["O", 0.8071, 0.4133, 0.2238], ["Sc", 0.951, 0.4756, 0.7812], ["O", 0.9807, 0.8316, 0.4778], ["O", 0.414, 0.1451, 0.9029], ["O", 0.6328, 0.1692, 0.7779], ["O", 0.7217, 0.946, 0.9853], ["Sc", 0.6594, 0.8014, 0.9091], ["O", 0.9706, 0.5315, 0.9652], ["O", 0.8067, 0.7425, 0.3489], ["O", 0.5416, 0.2968, 0.5642], ["O", 0.7192, 0.1759, 0.1606], ["Y", 0.181, 0.5271, 0.9655], ["O", 0.8769, 0.9834, 0.1543], ["O", 0.3255, 0.4347, 0.3119], ["Y", 0.8955, 0.169, 0.2453], ["O", 0.1426, 0.7035, 0.0405], ["O", 0.0106, 0.2735, 0.1061], ["O", 0.2158, 0.67, 0.359], ["O", 0.5303, 0.6749, 0.9136], ["O", 0.7406, 0.8557, 0.7484]]}, "run_times": ["r²SCAN and HSE06 on the channel's crystal in our DFT code (4 atoms): 11 s on 16 vCPUs (Intel Xeon).", "melt, quench and vibrations of the glass with PET-MAD, 6 runs (100 atoms): 2,417 to 2,823 s each on 4 vCPUs (AMD EPYC).", "r²SCAN relaxation of the glass in our DFT code, 6 runs (100 atoms): 148 to 355 s each on 16 vCPUs (AMD EPYC, Intel Xeon).", "levels of the glass in our DFT code, once with HSE06 and twice with dielectric-dependent PBE0, 6 runs (100 atoms): 226 to 537 s each on 16 vCPUs (AMD EPYC, Intel Xeon).", "melt and quench of the insulator on the channel with PET-MAD, 10 runs (287 atoms): 957 to 1,281 s each on 16 vCPUs (AMD EPYC, Intel Xeon).", "r²SCAN relaxation of the stack in our DFT code, 10 runs (377 atoms): 318 to 1,004 s each on 16 vCPUs (AMD EPYC, Intel Xeon)."]}